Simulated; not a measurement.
{"formula": "GaSbO4", "space_group": "Cmmm", "property": "elastic stiffness", "method": {"name": "r²SCAN, from the stresses under strains of about 1% with the atoms relaxed, at 0 K", "program": "dft", "known_error": "In our tests of r²SCAN on semiconductors and insulators without moments, the bulk modulus was typically 6% from the measured one (167 crystals), and the shear modulus 4%, mostly too high (57)."}, "notes": ["The constants are the independent ones, in Voigt's notation, with x along a and y in the plane of a and b.", "The first three moduli are a polycrystal's, as Hill's means of Reuss's and Voigt's bounds, and they give the sound speeds and the Debye temperature. The hydrostatic bulk modulus is a single crystal's, in the limit of zero pressure. The minimum conductivity is Cahill's estimate of what vibrations alone would carry in the same solid fully disordered, at high temperature, and isn't the crystal's.", "An elastically stable crystal can still have unstable vibrations.", "The values leave out spin–orbit coupling.", "The remaining notes are on the crystal's structure and ground state.", "The gap in r²SCAN is typically 20 to 30% too narrow, by our tests."], "values": {"bulk_modulus_GPa": 210, "shear_modulus_GPa": 110, "young_modulus_GPa": 281, "poisson_ratio": 0.28, "elastically_stable": true, "elastic_constants_GPa": {"C11": 549, "C12": 22.4, "C13": 124, "C22": 308, "C23": 172, "C33": 481, "C44": 120, "C55": 103, "C66": 52.1}, "density_g_per_cm3": 6.56, "hydrostatic_bulk_modulus_GPa": 200, "bulk_modulus_bounds_GPa": [200, 219], "shear_modulus_bounds_GPa": [97.1, 123], "universal_anisotropy_index": 1.4, "bulk_over_shear_modulus": 1.91, "young_moduli_along_x_y_z_GPa": [515, 246, 363], "linear_compressibilities_along_x_y_z_per_TPa": [1.55, 2.74, 0.7], "longitudinal_sound_speed_km_per_s": 7.37, "transverse_sound_speed_km_per_s": 4.09, "mean_sound_speed_km_per_s": 4.56, "debye_temperature_K": 615, "minimum_lattice_thermal_conductivity_W_per_m_K": 1.8}, "measured": ["Measured on GaSbO4 (tetragonal, P42/mnm): density 6.54 g/cm³ (powder, experimental density).", "Measured on GaSbO4 (tetragonal, P42/mnm): density 6.57 g/cm³ (powder, from lattice parameters, X-ray density)."], "structure": {"cell": {"a": 6.38, "b": 6.614, "c": 3.063}, "sites": [["Ga", "2a", 0, 0, 0], ["Sb", "2c", 0.5, 0, 0.5], ["O", "4h", 0.1935, 0, 0.5], ["O", "4i", 0, 0.3052, 0]], "relaxed_in": "r²SCAN", "starting_structure": "a calculated one from the Materials Project"}, "ground_state": {"method": "r²SCAN", "program": "dft", "energy_above_hull_meV_per_atom": 0, "magnetic_order": "none"}, "run_times": {"this_property": ["r²SCAN relaxation in a fixed cell for the elastic constants, 7 runs (6 atoms, 300 k-points): from 6 s (1 step) to 15 s (3 steps) on 4 vCPUs, summing to 73 s."]}}